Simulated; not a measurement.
{"formula": "Ni5GaAs2", "space_group": "Immm", "property": "Bader charges", "method": {"name": "r²SCAN, with Bader's analysis of the density", "program": "our DFT code", "known_error": "In our tests on over 100 crystals, our DFT code's and VASP's mean charges of an element differed by 0.01 e in the median, and by about 0.3 e at most, in perchlorates, where our DFT code's match a calculation with all the electrons."}, "notes": ["A Bader charge is not an oxidation state: in a salt it's usually smaller, and in an alloy it also counts how the atoms share the space.", "Our own script averages the atoms' charges, and gives any maximum of the density on a bond between two like atoms of a non-metal or metalloid to those atoms.", "Electrons between the atoms, as in an electride, count as an atom's unless the density has a maximum there."], "structure": {"cell": {"a": 3.617, "b": 5.02, "c": 11.111}, "sites": [["Ni", "2a", 0, 0, 0], ["Ni", "8l", 0, 0.2513, 0.3841], ["Ga", "2d", 0.5, 0, 0.5], ["As", "4i", 0, 0, 0.2083]], "relaxed_in": "r²SCAN", "starting_structure": "a calculated one from the Alexandria database"}, "values": {"mean_charges_e": {"Ni": -0.02, "Ga": 0.38, "As": -0.14}, "mean_basin_volumes_Å3": {"Ni": 11.2, "Ga": 13.0, "As": 15.9}}, "ground_state": {"method": "r²SCAN", "program": "our DFT code", "energy_above_hull_meV_per_atom": 42, "magnetic_order": "none"}, "run_times": {"this_property": ["Our DFT code, r²SCAN single point with Bader charges (8 atoms, 960 k-points): 40 s on 4 vCPUs (AMD EPYC)."]}}